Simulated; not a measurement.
{"formula": "Re2C", "space_group": "P6_3/mmc", "property": "relaxed structure and ground state", "method": {"name": "r²SCAN+D3", "program": "dft", "in_general": "The crystal is relaxed with density functional theory in a plane-wave PAW code, using r²SCAN+D3, with spin. That is r²SCAN, a meta-GGA functional, with the D3(BJ) correction for dispersion forces. DFT starts from a learned potential's guess (PET-MAD or PET-OMat) where that lies near the starting structure, and from the starting structure too where the guess goes far. A few collinear magnetic orders are tried wherever a moment survives, and the relaxation keeps the starting symmetry unless such an order lowers it. All this is at 0 K, for perfectly ordered crystals, without zero-point energy, spin–orbit coupling or a Hubbard U. D3 adds an attraction between pairs of atoms, whose strength goes by their elements and their numbers of neighbours. It is used with Becke–Johnson damping and without its three-body term. D4 has one, but its pair terms differ too, since they depend on charges and have other fitted numbers. In the binding between layers, chains or molecules, that difference outweighed the triples in about half of 38 crystals that we compared. For some elements the pairs' strength can change abruptly with the number of neighbours, which put steps of up to 75 meV per atom in the energies of their measured crystals as we scaled the cells. Such steps turned up with Cr, Mn, Fe, Co, Ni, Ge, Mo, Tc, Ru, Pd, In, Sn, W, Re, Tl and Pb, though seldom with some of them."}, "notes": ["The dispersion term of r²SCAN+D3 can change abruptly with an atom's number of neighbours. As we scaled measured crystals' cells, this put steps of up to 8 meV per atom in the energies of some with Re. We didn't check this crystal or its elements' references for such a step. One could make its cell and energy wrong."], "values": {"volume_Å3_per_atom": 11.42, "density_g_per_cm3": 18.63, "formation_energy_eV_per_atom": -0.096, "band_gap_eV": 0.0, "magnetic_order": "none"}, "structure": {"cell": {"a": 2.838, "c": 9.827}, "sites": [["Re", "4f", "1/3", "2/3", 0.6083], ["C", "2c", "1/3", "2/3", 0.25]], "relaxed_in": "r²SCAN+D3", "starting_structure": "a calculated one from the Materials Project", "before_relaxation": {"space_group": "P6_3/mmc", "cell": {"a": 2.856, "c": 9.863}, "sites": [["Re", "4f", "1/3", "2/3", 0.6083], ["C", "2c", "1/3", "2/3", 0.25]]}}, "notes_on_the_results": {"notes": ["Relaxed Re₂C: space group P6_3/mmc, 6 atoms in the primitive cell, 11.42 Å³ per atom, 18.63 g/cm³", "Neighbours: Re has 3 C at 2.15 Å and 10 Re (3 at 2.69, 1 at 2.79 and 6 at 2.84 Å). C has 6 Re at 2.15 Å [CRe₆ trigonal prism].", "Formation energy: −0.096 eV per atom, from hcp Re (space group P6_3/mmc) and graphite (space group P6_3/mmc).", "Magnetism: no moments. No lower state came from starting with parallel spins.", "Band gap (r²SCAN+D3): none, so it is a metal. The density of states at the Fermi level, averaged over about 0.1 eV, is 0.24 per eV per atom."]}, "run_times": {"this_calculation": ["r²SCAN+D3 single point, 5 runs (6 atoms): from 3 s (576 k-points, light settings) to 7 s (576 k-points, spin-polarised, light settings) on 4 vCPUs (AMD EPYC), summing to 23 s.", "r²SCAN+D3 relaxation, 2 runs (6 atoms): 7 s (676 k-points, 5 steps) and 8 s (1,445 k-points, 4 steps) on 4 vCPUs (AMD EPYC).", "r²SCAN+D3 single point with band energies (6 atoms, 784 k-points, bands at 248 k-points): 9 s on 4 vCPUs (AMD EPYC).", "s-dftd3, D3 dispersion energies at several volumes (6 atoms): 1 s on 4 vCPUs (AMD EPYC).", "Together these used 3.2 vCPU-minutes."]}}